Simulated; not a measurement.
{"formula": "ScInWO6", "space_group": "P-31c", "property": "electric field gradients and quadrupole couplings", "method": {"name": "r²SCAN", "program": "dft", "known_error": "In our tests on 74 crystals, 83 quadrupole couplings of various elements lay typically 10% from the measured ones, and within 25% four times in five, though small ones can be far off."}, "notes": ["The gradients are for atoms at rest. Vzz is the tensor's principal value of largest size. A coupling is the size of eQVzz/h, for the isotope's tabulated quadrupole moment Q (Stone, IAEA, INDC(NDS)-0833, 2021).", "Spin–orbit coupling is left out, which can move the gradients at and beside In and W. In our tests it moved some heavy elements' by next to nothing, and Bi's in Bi₂Se₃ by over half.", "We haven't compared a gradient at W with measurement, so the known error doesn't cover it.", "The remaining notes are on the crystal's structure and ground state.", "In a wide-gap oxide of Ti, V, Nb, Ta, Mo or W, the gap in r²SCAN is typically 0 to 15% below the measured edge of absorption, by our tests."], "values": {"sites": {"Sc": {"Vzz_1e21_V_per_m2": 2.03, "asymmetry": 0.0, "isotope": "45Sc", "quadrupole_coupling_size_MHz": 10.8, "highest_NQR_line_MHz": 2.32}, "In": {"Vzz_1e21_V_per_m2": 0.89, "asymmetry": 0.0, "Vzz_axis": "along c", "isotope": "115In", "quadrupole_coupling_size_MHz": 16.5, "highest_NQR_line_MHz": 2.76}, "W": {"Vzz_1e21_V_per_m2": 7.94, "asymmetry": 0.0}, "O": {"Vzz_1e21_V_per_m2": 4.62, "asymmetry": 0.49, "isotope": "17O", "quadrupole_coupling_size_MHz": 2.86, "highest_NQR_line_MHz": 0.823}}}, "structure": {"cell": {"a": 5.224, "c": 9.086}, "sites": [["Sc", "2c", "1/3", "2/3", 0.25], ["In", "2b", 0, 0, 0], ["W", "2d", "2/3", "1/3", 0.25], ["O", "12i", 0.0254, 0.3614, 0.6338]], "relaxed_in": "r²SCAN", "starting_structure": "a calculated one from the Alexandria database"}, "ground_state": {"method": "r²SCAN", "program": "dft", "energy_above_hull_meV_per_atom": 34, "magnetic_order": "none"}, "notes_on_the_results": {"notes": ["By Löwdin's projections, In's p orbital along the axis of Vzz holds 0.37 electrons, and the two across it 0.38 each on average. These counts move charge from anions to cations, so they compare only between sites with like neighbours, and to about 0.03 electron. In our tests an imbalance of under 0.2 electron followed the gradient poorly."]}, "run_times": {"this_property": ["r²SCAN single point with electric field gradients (18 atoms, 196 k-points): 11 s on 4 vCPUs (AMD EPYC).", "r²SCAN single point (18 atoms, 196 k-points): 15 s on 4 vCPUs (AMD EPYC).", "Together these used 1.7 vCPU-minutes."]}}